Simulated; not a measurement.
{"formula": "GaPOS3", "space_group": "P1", "property": "orbital make-up of the electronic states", "method": {"name": "r²SCAN, with Löwdin's projections of the states", "program": "our DFT code", "known_error": "In our tests on 61 crystals, our DFT code and VASP agreed within 0.05 eV on a centre and 1 point on a share nine times in ten, but another choice of orbitals often changes a share by 10 to 60% of itself, and typically moves a centre by 0.1 eV, or by 0.3 for an early metal's d and 0.7 for a metal's p."}, "notes": ["Our DFT code projects the states on free atoms' orbitals, made orthogonal by Löwdin's method, and our own script averages over energy, so counts and shares are approximate.", "A shell's centre is the mean energy of the middle 80% of its filled states, over all its element's atoms, and its marks are the means around their 10% and 90% points. Its count includes its share of the bonds, so a formally empty shell has one too.", "What a shell has below the lowest energy that is counted, as in the 2s bands of N, O and F, is left out, so its count can be short.", "Energies are from the valence-band top, and states are counted down to −12 eV, or −17 for Ga 4s. A shell may have gaps between its marks, so its centre is a mean and needn't be a level. Weight in a distant band can pull a mark far out, and the centre too.", "The shares of the highest filled and the lowest empty state are means over any states that are degenerate with them. Those within 0.3 eV can differ, since a flatter band nearby can outweigh that state.", "The rest of the states lies in shells that aren't named, such as most elements' outer s, or in no orbital, as between the atoms.", "The remaining notes are on the crystal's structure and ground state.", "The gap in r²SCAN is typically 20 to 30% too narrow, by our tests."], "values": {"filled_shells": {"Ga 4s": {"electrons_per_atom": 0.9, "centre_eV": -7.54, "lower_mark_eV": -13.4, "upper_mark_eV": -3.0}, "Ga 4p": {"electrons_per_atom": 1.1, "centre_eV": -3.99, "lower_mark_eV": -7.8, "upper_mark_eV": -1.2}, "P 3p": {"electrons_per_atom": 1.6, "centre_eV": -5.23, "lower_mark_eV": -6.8, "upper_mark_eV": -2.4}, "O 2p": {"electrons_per_atom": 4.9, "centre_eV": -4.25, "lower_mark_eV": -8.0, "upper_mark_eV": -1.9}, "S 3p": {"electrons_per_atom": 4.4, "centre_eV": -2.18, "lower_mark_eV": -5.8, "upper_mark_eV": -0.3}}, "shares_within_0.3_eV_of_the_valence_band_top_percent": {"S 3p": 92, "O 2p": 3, "Ga 4p": 1, "P 3p": 1, "the rest": 3}, "shares_within_0.3_eV_of_the_conduction_band_bottom_percent": {"S 3p": 32, "Ga 4s": 19, "P 3p": 14, "Ga 4p": 8, "O 2p": 1, "the rest": 26}, "shares_of_the_highest_filled_state_percent": {"S 3p": 94, "O 2p": 3, "Ga 4p": 1, "the rest": 2}, "shares_of_the_lowest_empty_state_percent": {"S 3p": 33, "P 3p": 13, "Ga 4p": 13, "Ga 4s": 12, "O 2p": 1, "the rest": 29}}, "structure": {"cell": {"a": 5.267, "b": 5.681, "c": 5.624, "alpha": 119.63, "beta": 115.01, "gamma": 91.4}, "sites": [["Ga", "1a", 0, 0, 0], ["P", "1a", 0.7671, 0.2409, 0.4839], ["O", "1a", 0.8597, 0.0136, 0.2656], ["S", "1a", 0.1234, 0.5986, 0.7836], ["S", "1a", 0.4222, 0.3528, 0.2632], ["S", "1a", 0.6344, 0.1056, 0.7001]], "relaxed_in": "r²SCAN", "starting_structure": "a calculated one from the Open Quantum Materials Database"}, "ground_state": {"method": "r²SCAN", "program": "our DFT code", "energy_above_hull_meV_per_atom": 61, "magnetic_order": "none"}, "run_times": {"this_property": ["Our DFT code, r²SCAN single point with density of states (6 atoms, 6×6×6 k-mesh, 1,872-point k-mesh for the density of states): 29 s on 16 vCPUs (AMD EPYC)."]}}